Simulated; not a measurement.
{"formula": "EuHfSi2O7", "space_group": "C2", "property": "relaxed structure and formation energy", "method": {"name": "r²SCAN", "program": "dft", "known_error": "On oxides and halides in our tests, it missed measured formation enthalpies by 0.07 eV per atom and volumes by 1% on average. Its competing phases and elements may have used any of our builds. Put on one zero, their energies agreed within 0.13 meV per atom in nine of ten, but about one magnetic run in fifty ended in another state."}, "notes": ["A learned potential took the relaxation's first steps, and DFT finished it. No distortion of lower symmetry was looked for, except any that an order of spins or orbitals brings, so the crystal may be unstable against one.", "The values with spin–orbit coupling rest on a further run, with no atom moved and the spins started along c. All the others leave it out.", "The hull is built from a list of measured and predicted phases of these elements, in the same method. Most of those were relaxed by a learned potential and then loosely by DFT, which in a few left the potential's cell as it was.", "In our tests the cohesive energies of 22 transition metals missed by 0.4 eV per atom on average, and a compound carries its elements' errors in proportion.", "A label such as O1 counts that element's sites, in the structure's order.", "Our list of phases has no other structure of this formula, so none was compared.", "r²SCAN can make the volume of a compound of divalent Eu 5% too small.", "With spin–orbit coupling a gap in r²SCAN is usually too narrow, so it needn't be nearer the real one than the gap without.", "r²SCAN can choose the wrong magnetic order, or give one to a crystal that really has none."], "caution": "Some of these results are doubtful; see the notes after them.", "values": {"formation_energy_eV_per_atom": -3.32, "energy_above_hull_meV_per_atom": 17, "cohesive_energy_eV_per_atom": 6.75, "band_gap_eV": 0.84, "gap_is_direct": false, "least_direct_gap_eV": 0.86, "density_g_per_cm3": 5.9, "volume_Å3_per_atom": 12.76, "magnetic_order": "ferromagnetic", "kind_of_order_is_decided_in_this_method": false, "net_moment_μB_per_formula_unit": 7.0, "formation_energy_with_spin_orbit_eV_per_atom": -3.318, "band_gap_with_spin_orbit_eV": 0.6, "dimensions_of_bonding": 3, "is_polar": true, "nearest_neighbours_Å": {"Si–O": 1.61, "Hf–O": 2.05, "Eu–O": 2.38}, "neighbours": {"Eu": "8 O (4 at 2.38 to 2.41 and 4 at 2.78 to 2.98 Å)", "Hf": "6 O (2 at 2.05, 2 at 2.09 and 2 at 2.15 Å) [HfO₆ octahedron, angles 82 to 106°]", "Si": "4 O (1 at 1.61, 2 at 1.63 and 1 at 1.67 Å) [SiO₄ tetrahedron, angles 104 to 116°]", "O1": "2 Si at 1.67 Å (141° apart) and 2 Eu at 2.98 Å", "O2 and O4": "1 Si at 1.61 to 1.63 Å, 1 Hf at 2.05 to 2.15 Å (Si–O–Hf 131 to 139°) and 1 Eu at 2.38 to 2.41 Å", "O3": "1 Si at 1.63 Å, 1 Hf at 2.09 Å (Si–O–Hf 153°) and 1 Eu at 2.78 Å"}, "shortest_distances_of_other_pairs_Å": {"Si–Si": 3.14, "Eu–Si": 3.29, "Hf–Si": 3.43, "Eu–Hf": 3.48}, "lowest_mixture_of_other_formulas": [{"formula": "HfSiO4", "space_group": "I4_1/amd", "share_of_atoms": 0.545, "formation_energy_eV_per_atom": -3.451, "structure_is_from": "the Materials Project"}, {"formula": "EuSiO3", "space_group": "C2/c", "share_of_atoms": 0.455, "formation_energy_eV_per_atom": -3.201, "structure_is_by_analogy": true}], "energy_above_that_mixture_meV_per_atom": 17}, "structure": {"cell": {"a": 7.002, "b": 8.703, "c": 4.682, "beta": 100.27}, "sites": [["Eu", "2a", 0, 0, 0], ["Hf", "2a", 0, 0.5998, 0], ["Si", "4c", 0.2098, 0.2755, 0.4249], ["O", "2b", 0, 0.2112, 0.5], ["O", "4c", 0.1352, 0.7802, 0.2765], ["O", "4c", 0.1756, 0.4364, 0.2453], ["O", "4c", 0.2223, 0.6424, 0.78]], "relaxed_in": "r²SCAN", "before_relaxation": {"source": "a calculated one from the Open Quantum Materials Database", "space_group": "C2", "cell": {"a": 6.942, "b": 8.632, "c": 4.66, "beta": 100.51}, "sites": [["Eu", "2a", 0, 0, 0], ["Hf", "2a", 0, 0.5997, 0], ["Si", "4c", 0.2119, 0.2761, 0.4248], ["O", "2b", 0, 0.2111, 0.5], ["O", "4c", 0.1299, 0.7839, 0.2738], ["O", "4c", 0.1804, 0.4388, 0.2418], ["O", "4c", 0.2257, 0.6392, 0.7835]]}}, "notes_on_the_results": {"notes": ["The lowest orders that were compared lie within 1 meV per magnetic atom of each other, so in this method the crystal would order only below about 10 K, if at all, unless other pairs of spins couple more strongly.", "Through its 8 O, Eu shares edges with 3 Hf and 2 Si, and corners with 2 Eu and 6 Si. Through its 6 O, Hf shares edges with 3 Eu, and corners with 6 Si. Through its 4 O, Si shares an edge with 1 Eu, and corners with 3 Eu, 3 Hf and 1 Si (Si–O–Si 141°).", "The formation energy is relative to distorted bcc Eu (antiferromagnetic in r²SCAN), hcp Hf, diamond Si and O₂ molecules.", "The relaxed crystal is itself among the listed phases, one from OQMD.", "The magnetic order is undecided, since the lowest states are too close to rank with confidence.", "The gap depends on the order: in r²SCAN and on the same k-points, another state, with opposed spins and no net moment, has a gap that is 0.09 eV wider.", "The band gap is indirect, from the zone-boundary point k = (0.5, 0.5, −0.5) to Γ. Both edges of the gap belong to the majority spin. The least direct gap within one spin lies at Γ. r²SCAN puts europium's filled 4f states too high, so the real gap may be much wider than r²SCAN's. Here k is in the reciprocal axes of the conventional cell."]}, "run_times": {"relaxation_and_ground_state": ["The learned potential PET-OMat, first guess at the structure, which DFT may not use (11 atoms): 8 s on 4 vCPUs (Intel Xeon).", "r²SCAN single point, 6 runs (11 atoms, spin-polarised): from 23 s (75 k-points) to 52 s (160 k-points, light settings) on 4 vCPUs (Intel Xeon), summing to 3.8 min.", "r²SCAN single point, 7 runs (spin-polarised): from 10 s (11 atoms, 288 k-points) to 61 s (22 atoms, 144 k-points) on 16 vCPUs, summing to 3.7 min.", "r²SCAN relaxation (11 atoms, 144 k-points, spin-polarised, 6 steps): 27 s on 16 vCPUs (Intel Xeon).", "r²SCAN single point with band energies, 2 runs (11 atoms, 288 k-points, spin-polarised): 12 s (bands at 47 k-points) and 55 s (bands at 266 k-points) on 16 vCPUs.", "r²SCAN single point with band energies (11 atoms, 96 k-points, bands at 12 k-points, spin-polarised): 41 s on 4 vCPUs (Intel Xeon).", "r²SCAN+SOC single point with band energies, 2 runs (11 atoms, 96 k-points): 15 s (bands at 12 k-points) and 15 s (with a search for the band edges over many further k-points) on 16 vCPUs (AMD EPYC).", "Together these used 1.8 vCPU-hours."]}}